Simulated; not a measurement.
{"step": "SiH4* + F* → SiH3* + HF*", "face": "Mo₅Si₃(110)", "about": "Part of a network of reactions for the thermal atomic layer deposition of Mo5Si3 on itself. The slab was cut from the crystal at rev-vdW-DF2's lattice (a = 9.661, c = 4.905 Å), and is 6.8 Å thick, with its lowest 39% of atoms held and Si outermost. In rev-vdW-DF2 it had the lowest surface energy of 18 endings of 3 low-index faces that aren't polar, each in its smallest cell, at chemical potentials midway between those of the film's equilibria with its two neighbouring solids. In rev-vdW-DF2's tests of this slab with Cl, CO and an adatom, a finer k-mesh than the energies' moved an energy of adsorption by up to 0.01 eV (0.7%), a wider cell (where the site was the same) by 0.010 eV (0.5%), and more held layers by 0.11 eV (5.8%), where the percentages are of those energies' mean size.", "method": "Plane-wave PAW DFT in our DFT code. rev-vdW-DF2 made the structures and vibrations, from starts that learned potentials proposed, and r²SCAN+rVV10, optB88-vdW and RPBE are single points on those structures. optB88-vdW is close kin to rev-vdW-DF2, so their agreement shows little, and RPBE has no dispersion, so it binds large fragments too weakly. A star marks what is adsorbed. Each fragment is alone in its cell on a clean face, where a film that grows is crowded and rough. Energies are electronic, with no zero-point energy unless they say so. The slab is Mo30Si24, with its lowest 21 atoms held, in a cell of 1.01 nm² by 22.5 Å, with a dipole correction. Its k-mesh is 2×2 shifted for structures and 3×3 for energies, which are extrapolated from a Gaussian smearing of 0.2 eV. Each energy had a search for lower electronic states. rev-vdW-DF2's also tested for a magnet, and the other methods have spin only where it found one. Wavenumbers are with the slab held still, so by the reduced mass the stretch of a bond to one of its atoms is too low, by up to about half where that atom is much the lighter. Reactants and products are each at their lowest found, and apart, from runs that aren't among those timed here. For a metal complex that any cycle doses, a whole silane, H2, O2, O3 and N2O, that is only among the forms in which it lands from the gas. Atoms count as bonded within 1.22 times the sum of their covalent radii plus 0.1 Å, and hollows of different stacking aren't told apart.", "search": "The learned potential PET-MAD began 18 scans and 40 guesses with the bonds half made, and refined the lowest, which it also tried at 24 other places. Another learned potential climbed from 32 copies of the lowest tops. DFT tried 2 of the lowest paths, and a lower one may exist. Moves between sites and conformers are taken to be faster than the step. One calculator jumped between all these structures, which is the likely cause of any warning on its trajectory's energy.", "known_errors": ["Against 15 barriers of small molecules on Ru, Rh, Ir and NiAl, derived from measurements (three are those of functionals that match molecular beams, one of them RPBE), the mean absolute error was 0.41 eV (46% of the mean size) in rev-vdW-DF2, 0.50 (55%) in r²SCAN+rVV10, 0.35 (39%) in optB88-vdW and 0.16 (18%) in RPBE. On average rev-vdW-DF2 put the 7 from the gas 0.56 eV (77%) too low, the 5 splittings on the surface 0.29 eV (31%) too low and the 3 recombinations 0.28 eV (22%) too high. In rev-vdW-DF2, 29 differences between them of over 0.2 eV (0.87 on average) were 58% off, and 86% had the right sign. So rev-vdW-DF2 missed our pass mark (0.2 eV and 25%, with differences under 50% off and 85% right in sign). RPBE met it. Trends between faces are barely tested. No measured case had a halogen, a precursor or a large ligand, or was on Mo or a silicide.", "A random 162 steps were searched again on PET-MAD alone, about three times as hard and from another seed. In rev-vdW-DF2 its top was over 0.1 eV lower (about 14% of a typical barrier) in 24, and that much higher in 11. Only 10 of the lower ones were converged saddles that lead to the products, and those were at most 0.5 eV lower.", "As a test of the program alone, VASP made r²SCAN+rVV10 single points on the same structures for 1099 steps of smaller fragments without spin. Its barriers differed from our DFT code's by a mean 0.004 eV (0.6% of their mean size), and by at most 0.03."], "outcome": "On the lowest proposed path DFT couldn't converge this step's saddle, so the barrier is only an estimate, which may be too high or too low. The top is no stationary point: DFT relaxed it with its reacting coordinates held where PET-MAD's path was highest, and with springs on any other bond within the adsorbate that was about to part. ", "reaction_energy_eV": {"rev-vdW-DF2": 0.76, "r²SCAN+rVV10": 0.91, "optB88-vdW": 0.75, "RPBE": 0.59, "range": "0.32 eV, 43% of their mean size (0.16 eV without RPBE)", "signs": "agree"}, "in_rev-vdW-DF2": {"apart": {"SiH4*": "Si to 2 Mo; H to 1 Mo (×2)", "F*": "F to 1 Si", "HF*": "no bond to the slab", "SiH3*": "Si to 2 Mo; H to 1 Mo"}, "at_the_top": {"bonds_to_the_slab_Å": {"Si1–Mo(s)": [2.53, 2.69], "H3–Mo(s)": [1.82], "F6–Si(s)": [2.03]}, "own_bonds_Å": {"Si1–H2": 1.51, "Si1–H3": 1.62, "Si1–H4": 1.5, "H5–F6": 1.09}, "bader_charge_e": -0.57, "bader_charges_e": {"Si1": 1.56, "H2": -0.63, "H3": -0.56, "H4": -0.64, "H5": 0.45, "F6": -0.75}, "work_function_eV": {"clean": 4.92, "with_it": 4.94}, "d_band_centre_of_the_bonded_atoms_when_clean_eV": -0.32, "largest_move_of_a_slab_atom_Å": 0.19, "wavenumbers_cm-1": "428i 70 98 172 229 261 286 485 623 634 654 704 939 1382 1397 1578 2068 2104"}}, "run_times": ["a search for a fragment's poses with the learned potential PET-MAD (59 atoms): 253 s on 16 vCPUs (AMD EPYC).", "a search for a step's saddles with the learned potential PET-MAD (60 atoms): 2,057 s on 16 vCPUs (Intel Xeon).", "rev-vdW-DF2 search for a saddle and its ends in our DFT code, with the learned potential PET-MAD choosing the steps (60 atoms): 2,186 s on 16 vCPUs (Intel Xeon).", "rev-vdW-DF2 relaxation of a slab in our DFT code (54 atoms): 20 s on 16 vCPUs (AMD EPYC).", "rev-vdW-DF2 single point on a slab in our DFT code, with a search for lower electronic states, 3 runs (54 to 60 atoms): 14 to 148 s each on 16 vCPUs (AMD EPYC, Intel Xeon).", "r²SCAN+rVV10 single point on a slab in our DFT code, with a search for lower electronic states, 2 runs (54 to 60 atoms): 105 to 113 s each on 16 vCPUs (AMD EPYC, Intel Xeon).", "optB88-vdW single point on a slab in our DFT code, with a search for lower electronic states, 2 runs (54 to 60 atoms): 19 to 34 s each on 16 vCPUs (AMD EPYC).", "RPBE single point on a slab in our DFT code, with a search for lower electronic states, 2 runs (54 to 60 atoms): 16 to 37 s each on 16 vCPUs (AMD EPYC, Intel Xeon).", "searches for saddles and their ends with a learned potential, and not DFT (60 atoms): 23 s on one shared H100.", "rev-vdW-DF2 force constants of an adsorbate by finite differences in our DFT code (60 atoms): 731 s on 16 vCPUs (Intel Xeon)."]}